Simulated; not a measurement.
{"formula": "Ge2Sb2Te5", "space_group": "P-3m1", "property": "core-level shift in X-ray photoemission", "of": {"line": "Ge 3d", "reference": "germanium, in space group 227"}, "method": {"name": "r²SCAN without spin–orbit coupling, with a core electron taken out of one atom in a supercell of 81 atoms, and the valence electrons relaxed (ΔSCF). Our own script subtracts the reference crystal's result", "program": "VASP 6.6.1, with our DFT code and pydefect 0.10.1 for a charged supercell's images", "known_error": "In our tests on 31 lines of mostly covalent crystals with a gap and no oxygen or halogen, it missed the measured shifts by 0.3 eV on average, usually too high, and by about 0.9 in diamond, AlN and ZnS, while in ionic oxides most shifts were about 1 eV too high."}, "notes": ["The hole leaves the supercell charged. The screening part includes a correction of +0.03 eV for its periodic images, with the electrons' permittivity of 34.0 to 55.4 that our DFT code gives in r²SCAN.", "Counted from the valence band's top, as the known error's measurements of such crystals are too, a shift tells as much of that top as of the atom's charge. Counted from the Fermi level, as most spectra are, the line would lie higher by up to that top's real distance from the conduction band. The top is r²SCAN's, whose error differs between kinds of state, so a small shift between two crystals with unlike tops may be the functional's.", "If the valence band's top is mainly of the p states of Te, spin–orbit coupling would raise it, and the shift with it, by tenths of an eV.", "The reference is counted from its valence band's top, so the shift is higher than it would be from its Fermi level, by up to its gap. The reference's hole is corrected for its periodic images, and that is subtracted with it.", "A positive shift is a higher binding energy than the reference's. The initial-state part is from the level's depth in the ground state, and the screening part is positive where the hole is screened less well than in the reference. Satellites, vibrations and surfaces are left out.", "The level's depth is from the crystal's own cell, and the screening part from two runs of the supercell with the same settings, with the hole and without. There the hole's atom is a species of its own, and the others may have softer PAW files.", "The reference was calculated at its measured structure.", "The remaining notes are on the crystal's structure and ground state.", "A crystal with this formula and space group has been made, but this one began from another, predicted structure, and needn't have the same arrangement of atoms.", "Without spin–orbit coupling, a narrow gap in r²SCAN+rVV10 of a compound of Sb, Te, Hg or Tl can be too wide as well as too narrow.", "With spin–orbit coupling a gap in r²SCAN+rVV10 is usually too narrow, so it needn't be nearer the real one than the gap without."], "structure": {"cell": {"a": 4.246, "c": 17.214}, "sites": [["Ge", "2d", "1/3", "2/3", 0.0993], ["Sb", "2c", 0, 0, 0.3134], ["Te", "1a", 0, 0, 0], ["Te", "2d", "1/3", "2/3", 0.4126], ["Te", "2d", "1/3", "2/3", 0.8038]], "relaxed_in": "r²SCAN+rVV10", "starting_structure": "a calculated one from the Materials Project"}, "values": {"binding_energy_from_the_valence_band_top_eV": 29.84, "binding_energy_shift_eV": 0.48, "initial_state_part_eV": 0.6, "screening_part_eV": -0.12, "counted_from": "the valence band's top", "reference_counted_from": "the valence band's top"}, "ground_state": {"method": "r²SCAN+rVV10", "program": "our DFT code", "energy_above_hull_meV_per_atom": 17, "magnetic_order": "none"}, "run_times": {"this_property": ["Our DFT code, r²SCAN DFPT permittivity and Born charges with their ground state (9 atoms, 144 k-points, 2,304-point k-mesh for the density and further k-points of its own for the field's response): 6.0 min on 16 vCPUs (AMD EPYC).", "pydefect, image-charge correction, 2 runs: 2 to 3 s each on 4 vCPUs.", "Our DFT code, r²SCAN DFPT permittivity and Born charges with their ground state (2 atoms, 9×9×9 k-mesh, further k-points of its own for the field's response): 6 s on 4 vCPUs (AMD EPYC).", "Its runs, timed or not, include those on its reference."]}}